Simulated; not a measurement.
{"formula": "Zn3FeCr8S16", "space_group": "R3m", "property": "lattice thermal conductivity", "of": {"temperature_K": 300}, "method": {"name": "the phonons' Boltzmann equation with three-phonon, four-phonon and isotope scattering but none by spins, and wave-like tunnelling between branches, on forces from r²SCAN", "program": "The DFT code, phono3py 4.13 and FourPhonon 1.3, with our own scripts for the force constants", "known_error": "In our test of r²SCAN near 300 K on 44 crystals that are bonded in three dimensions, it lay typically 13% above single crystals' measured values and 50% above polycrystals', and one in ten was off by a factor of 2. None of those was a metal or a magnet, or held hydrogen."}, "notes": ["The conductivity is a mean over directions, for the perfect lattice as it is at 0 K, whether or not that survives to this temperature.", "The force constants were fitted to the forces in 50 randomly displaced supercells, with Born charges found by perturbation theory with PBEsol+U, on the crystal as relaxed in that, with a U of 2.8 eV on Cr and 3.5 eV on Fe.", "The strongest bonds set the cubic forces' share, which says little of a loosely held atom.", "The carriers' medians are weighted by the heat that each mode carries, and that of the free path needn't be the product of the other two. These medians follow whichever modes still carry the heat, so more scattering can raise them.", "Branches are counted from the lowest at each wavevector.", "The phonons' mesh has 225 wavevectors, and a listed mode's share of the heat is that of all its equivalent wavevectors together. The modes nearest Γ also stand for the longer waves that the mesh misses, so their shares, and those of the lowest frequencies, depend on the mesh.", "Tunnelling between branches is in the conductivity, and is left out of the shares of the heat and of the medians.", "The crystal is taken as perfectly ordered, and any mixing of its elements on one kind of site, as in a solid solution, would usually lower the conductivity, and greatly if their masses differ widely.", "But for a few atoms, the crystal's cell is nearly 2 copies of a smaller one.", "The smaller cell's bands and phonon branches are folded into this one's zone, so a gap may be direct, or a state or mode lie at Γ, only by that folding.", "An element's sites are numbered in the order in which the structure lists them.", "The heat capacity and the diffusivity too are the vibrations' alone.", "Wavevectors q are in the reciprocal axes of the conventional cell.", "The remaining notes are on the crystal's structure and ground state.", "r²SCAN's large moments can open a gap in a chalcogenide or pnictide of Fe, Co or Ni that is really a metal, as FeSe is, though a real gap may also be over twice as wide.", "r²SCAN can choose the wrong magnetic order, or give one to a crystal that really has none."], "caution": "Some of these results are doubtful; see the notes after them.", "values": {"conductivity_W_per_m_K": 15, "conductivity_by_axis_W_per_m_K": null, "isotopically_pure_conductivity_W_per_m_K": 15, "conductivity_in_100_nm_grains_W_per_m_K": 6.4, "frequency_below_which_heat_is_carried_in_100_nm_grains_cm-1": {"50%": 77, "90%": 172}, "percent_of_heat_by_the_lowest_three_branches_in_100_nm_grains": 54, "lattice_thermal_diffusivity_mm2_per_s": 7.4, "isochoric_heat_capacity_MJ_per_m3_K": 2.05, "heat_carriers": {"median_free_path_nm": 170, "median_speed_km_per_s": 3.2, "median_lifetime_ps": 37, "percent_of_heat_capacity_that_carries_half_the_heat": 0.65}, "frequency_below_which_heat_is_carried_cm-1": {"50%": 67, "90%": 121}, "percent_of_heat_by_frequency_cm-1": {"0 to 40": 29, "40 to 60": 16, "60 to 80": 31, "80 to 100": 11, "100 to 120": 3, "120 to 140": 1, "140 to 160": 3, "160 to 180": 3, "over 180": 4}, "percent_of_heat_by_branch": {"1": 23, "2": 29, "3": 22, "4": 7, "5": 6, "6": 1, "7 to 84": 12}, "modes_that_carry_the_most_heat": [{"branch": 3, "at": "q = (1/5, 0, 0)", "equivalent_wavevectors": 6, "frequency_cm-1": 67, "speed_km_per_s": 6.0, "lifetime_ps": 39, "percent_of_heat": 4.6}, {"branch": 3, "at": "q = (0, 1/5, 1/3)", "equivalent_wavevectors": 6, "frequency_cm-1": 71, "speed_km_per_s": 6.0, "lifetime_ps": 37, "percent_of_heat": 4.1}, {"branch": 2, "at": "q = (1/5, 0, 1/3)", "equivalent_wavevectors": 6, "frequency_cm-1": 39, "speed_km_per_s": 3.3, "lifetime_ps": 120, "percent_of_heat": 3.8}, {"branch": 3, "at": "q = (0, 0, 1/3)", "equivalent_wavevectors": 2, "frequency_cm-1": 21, "speed_km_per_s": 6.5, "lifetime_ps": 390, "percent_of_heat": 3.8}, {"branch": 2, "at": "q = (1/5, 0, 0)", "equivalent_wavevectors": 6, "frequency_cm-1": 37, "speed_km_per_s": 3.2, "lifetime_ps": 100, "percent_of_heat": 3.6}, {"branch": 3, "at": "q = (1/5, 0, 1/3)", "equivalent_wavevectors": 6, "frequency_cm-1": 68, "speed_km_per_s": 5.8, "lifetime_ps": 29, "percent_of_heat": 3.0}, {"branch": 1, "at": "q = (1/5, 0, 1/3)", "equivalent_wavevectors": 6, "frequency_cm-1": 39, "speed_km_per_s": 3.4, "lifetime_ps": 76, "percent_of_heat": 2.7}, {"branch": 1, "at": "q = (1/5, 0, 2/3)", "equivalent_wavevectors": 6, "frequency_cm-1": 45, "speed_km_per_s": 3.2, "lifetime_ps": 100, "percent_of_heat": 2.7}], "heat_capacity_weighted_anharmonic_linewidth_percent_of_frequency": 0.65, "cubic_forces_at_classical_thermal_displacements_percent_of_harmonic": 17, "four_phonon_percent_of_heat_carrying_phonons_scattering": 8, "tunnelling_percent_of_conductivity": 3}, "structure": {"cell": {"a": 7.061, "c": 34.628}, "sites": [["Zn", "3a", 0, 0, 0], ["Zn", "3a", 0, 0, 0.1253], ["Zn", "3a", 0, 0, 0.5002], ["Fe", "3a", 0, 0, 0.6249], ["Cr", "3a", 0, 0, 0.3125], ["Cr", "3a", 0, 0, 0.8125], ["Cr", "9b", 0.167, 0.833, 0.3959], ["Cr", "9b", 0.167, 0.833, 0.8961], ["S", "3a", 0, 0, 0.1924], ["S", "3a", 0, 0, 0.4331], ["S", "3a", 0, 0, 0.6915], ["S", "3a", 0, 0, 0.9328], ["S", "9b", 0.1544, 0.8456, 0.7693], ["S", "9b", 0.1547, 0.8453, 0.2695], ["S", "9b", 0.1791, 0.8209, 0.0224], ["S", "9b", 0.1796, 0.8204, 0.5226]], "relaxed_in": "r²SCAN", "starting_structure": "a calculated one from the Materials Project"}, "ground_state": {"method": "r²SCAN", "program": "dft", "energy_above_hull_meV_per_atom": 0, "magnetic_order": "ferrimagnetic"}, "notes_on_the_results": {"notes": ["The values by direction aren't settled, since the mesh of phonons is too coarse for them.", "The forces are those of the ferrimagnetic state that was calculated, at 0 K. Its spins then have less symmetry than the crystal, so the fit averages the force constants over their domains, and misses the harmonic forces by 4.3%. Heat that the spins carry is left out, and so is their scattering of phonons. That scattering would lower the lattice's part, above all where the spins are disordered. In our test at 300 K, MnF₂, MnO and MnTe, and NiO and Fe₂O₃ with a U, came out at 0.7 to 1.4 times their measured conductivities, but Cr₂O₃ at 3.4 times.", "The conductivity would be 9% higher without four-phonon scattering, and unchanged in the relaxation-time approximation.", "Our own correction for the longest sound waves, which phono3py's mesh samples poorly, gives 4% of the conductivity.", "The grains' walls are taken to scatter every phonon. The conductivity in grains includes 0.33 W/(m K) of tunnelling, which was calculated again with the walls' scattering added to the modes' widths.", "By the fitted force constants, the lowest optical mode at Γ is 77 cm⁻¹, moving the atoms mostly perpendicular to c, with 44% of its kinetic energy on S, 39% on Cr (19% on Cr4 and 19% on Cr3) and 14% on Zn; and the lowest mode of the waves that double the cell, at q = (0, 0, 3/2), is 44 cm⁻¹, moving the atoms mostly perpendicular to c, with 43% of its kinetic energy on S (15% on S8), 35% on Cr (22% on Cr4) and 19% on Zn (11% on Zn3). A mode can be low because its atoms are heavy, so these shares needn't show which atom is held most loosely.", "A separate calculation of its harmonic spectrum, by frozen waves, found no imaginary mode at its own wavevectors.", "The remaining notes are on the crystal's structure and ground state.", "In its magnetic order, a distortion strains the crystal by up to 0.3% and shifts atoms by up to 0.02 Å, which is averaged out in the structure that is given."]}, "run_times": {"this_property": ["Drawing of randomly displaced supercells: 2 s on 4 vCPUs (Intel Xeon).", "r²SCAN single point, 54 runs (spin-polarised): from 66 s (140 atoms, 3 k-points) to 10 min (140 atoms, 6 k-points) on 16 vCPUs, summing to 3.3 h.", "PBEsol+U single point, 2 runs (28 atoms, 24 k-points, spin-polarised): 64 to 66 s each on 4 vCPUs (Intel Xeon).", "PBEsol+U single point, 2 runs (28 atoms, spin-polarised): 20 s (81 k-points) and 1.7 min (120 k-points) on 16 vCPUs.", "PBEsol+U search for the lowest filling of the orbitals (28 atoms, 4 k-points, spin-polarised, light settings): 3.2 min on 4 vCPUs (Intel Xeon).", "PBEsol+U relaxation (28 atoms, 32 k-points, spin-polarised, 5 steps): 79 s on 16 vCPUs (Intel Xeon).", "PBEsol+U single point with band energies, 2 runs (28 atoms, 81 k-points, spin-polarised): 81 s (bands at 22 k-points) and 2.0 min (bands at 80 k-points) on 16 vCPUs (Intel Xeon).", "PBEsol+U DFPT permittivity and Born charges with their ground state (28 atoms, 63 k-points, further k-points of its own for the field's response, spin-polarised): 18 min on 16 vCPUs (Intel Xeon).", "phono3py and FourPhonon, phonon Boltzmann transport with three-phonon scattering and randomly sampled four-phonon processes, after a fit of force constants to given forces (28 atoms, 225 three-phonon q-points): 8.7 min on 16 vCPUs (AMD EPYC).", "Together these used 61 vCPU-hours."]}}